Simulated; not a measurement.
{"formula": "Au2Zn4Ga", "space_group": "C2/m", "property": "Mössbauer parameters", "of": {"nucleus": "197Au"}, "method": {"name": "r²SCAN", "program": "dft", "known_error": "Those of linear gold(I) were 11 to 38% too small, and those of square-planar gold(III) up to 1.9 mm/s off, most of all where the measured one is near zero."}, "notes": ["Spin–orbit coupling is left out, which can move the gradients at and beside Au. In our tests it moved some heavy elements' by next to nothing, and Bi's in Bi₂Se₃ by over half.", "The line was fitted to shifts from −1.47 to +2.45 mm/s, so one outside that range may be further off."], "structure": {"cell": {"a": 8.464, "b": 3.812, "c": 8.325, "beta": 120.74}, "sites": [["Au", "4i", 0.2871, 0, 0.7473], ["Zn", "4i", 0.0815, 0, 0.3909], ["Zn", "4i", 0.3593, 0, 0.1414], ["Ga", "2a", 0, 0, 0]], "relaxed_in": "r²SCAN", "starting_structure": "a calculated one from the Alexandria database"}, "values": {"sites": {"Au": {"isomer_shift_mm_per_s": null, "quadrupole_splitting_mm_per_s": -1.66, "Vzz_1e21_V_per_m2": -14.2, "asymmetry": 0.78, "Vzz_axis": "at 81° to its shortest bond (to Zn)"}}}, "ground_state": {"method": "r²SCAN", "program": "dft", "energy_above_hull_meV_per_atom": 55, "magnetic_order": "none"}, "notes_on_the_results": {"notes": ["The parameters are for atoms at rest. Velocities are for the γ ray of 77.3 keV. The splitting has the sign of eQVzz, for the ground level's tabulated quadrupole moment Q of +547 mb (Stone, IAEA, INDC(NDS)-0833, 2021).", "At Au the isomer shift comes out as +3.71 mm/s.", "By Löwdin's projections in the DFT code, Au's d orbitals hold 9.72 electrons, and dxy + dx²−y² − (dxz + dyz)/2 − dz² is +0.01, with z along the axis of Vzz. These counts move charge from anions to cations, so they compare only between sites with like neighbours, and to about 0.03 electron. A positive imbalance makes Vzz more positive, but uneven p orbitals, which aren't counted, often outweigh it.", "The isomer shift is against a source in Pt, from the density at the nucleus by a straight line that is fitted to the measured shifts of 12 sites. It misses those by nearly a fifth of their range, so the shift isn't given as a value."]}, "run_times": {"this_property": ["r²SCAN single point with electric field gradients (7 atoms, 3,600 k-points): 31 s on 16 vCPUs (Intel Xeon).", "r²SCAN single point with electric field gradients on a coarser k-mesh as a check (7 atoms, 1,944 k-points): 84 s on 4 vCPUs (Intel Xeon).", "r²SCAN single point (7 atoms, 882 k-points): 15 s on 16 vCPUs (AMD EPYC).", "Together these used 18 vCPU-minutes."]}}